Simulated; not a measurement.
{"formula": "V2O3(SeO4)2", "space_group": "C2/c", "property": "point defect", "of": {"defect": "O vacancy", "site": ["O", "8f", 0.1514, 0.1157, 0.9113]}, "method": {"name": "HSE06 supercell at one k-point, with the atoms held where r²SCAN left them after a search in PBEsol, and corrected for its size", "program": "VASP 6.6.1, with our DFT code for the band gap and the permittivities, and pydefect 0.10.1 for the correction", "known_error": "Seven anion vacancies' levels were 0.5 eV from measured ones on average."}, "notes": ["Only the nearest neighbours are listed, so longer bonds may be left out.", "In such a compound of V, HSE06's gap may be too wide as well as too narrow, and the levels' depths err with it.", "The remaining notes are on the crystal's structure and ground state.", "In our tests on thirteen oxides of pentavalent V, the gap in r²SCAN was from 13% narrower than the measured one to 30% wider, and more often wider."], "caution": "Some of these results are doubtful; see the notes after them.", "structure": {"cell": {"a": 15.398, "b": 5.567, "c": 9.815, "beta": 111.54}, "sites": [["V", "8f", 0.1214, 0.0863, 0.2933], ["Se", "8f", 0.1467, 0.3647, 0.5995], ["O", "4e", 0, 0.1123, 0.25], ["O", "8f", 0.0909, 0.4059, 0.1254], ["O", "8f", 0.0956, 0.1095, 0.6181], ["O", "8f", 0.1474, 0.3634, 0.4306], ["O", "8f", 0.1514, 0.1157, 0.9113], ["O", "8f", 0.2445, 0.151, 0.2805]], "relaxed_in": "r²SCAN", "starting_structure": "a calculated one from the Materials Project"}, "values": {"host_band_gap_eV": 3.74, "stable_charges": null, "transition_levels": [{"charges": "+2/0", "above_valence_band_eV": 1.97, "below_conduction_band_eV": 1.76}, {"charges": "0/-2", "above_valence_band_eV": null, "below_conduction_band_eV": null}]}, "ground_state": {"method": "r²SCAN", "program": "our DFT code", "energy_above_hull_meV_per_atom": 28, "magnetic_order": "none"}, "notes_on_the_results": {"notes": ["Charges from +2 to −2 were calculated, in a supercell of 90 atoms whose images lie 9.8 Å apart. There, at one mean-value k-point, away from Γ, VASP relaxed eleven defect structures with PBEsol, and then, with r²SCAN, the best at each charge that the defect held. A relaxation stops, often at its first step in the second functional, once it is predicted to gain under 4 meV more in the first or 8 meV in the second, and that gain is counted. One that runs out of steps may have up to 50 meV left. The size correction (after Kumagai and Oba) uses a static permittivity of 7.6 to 17.9 by axis. Of three sites it is on the one that is lowest at a charge of +2, by 0.03 and 0.41 eV in PBEsol. Its other charges were started only there, and on another site its levels may differ. Of the six sites that O has, only three were calculated.", "VASP then ran HSE06 on five of the defect's structures and on the perfect cell, with the atoms held. Those are the states that were stable in r²SCAN or might become so, and the hybrid hasn't tested any other charge. The valence-band top is the perfect cell's highest level, moved by r²SCAN's step from its k-point to the true top, and the gap of 3.7 eV is HSE06's by our DFT code.", "The study in r²SCAN has these doubts. At a charge of −2, but for the move of the conduction-band bottom to HSE06's, electrons are bound hardly more deeply than in the perfect crystal, if at all, and may lie on the host. So that charge isn't counted. Whether a charge more negative than 0 is stable isn't known, since that turns on an energy that this method can't give. The hybrid ran only on its structures, so a level beside a charge of −2 isn't settled here either.", "As the Fermi level rises through the gap, the defect's charge seems to go from +2 to 0, then −2. (+2/0) lies 1.97 eV above the valence-band top and 1.76 eV below the conduction-band bottom. It takes more than one electron at once (negative U), and there the charge +1 lies 0.56 eV higher. (0/−2) isn't settled, and came out 3.06 eV above the valence-band top and 0.68 eV below the conduction-band bottom. It takes more than one electron at once (negative U), and there the charge −1 lies 0.93 eV higher.", "Counting from the valence-band top, the study from r²SCAN's energies, in the same gap, has (+2/0) at 2.00 eV; (0/−2) at 2.94 eV. Not all of that study's levels are settled.", "At a charge of +2, its nearest V (at first 1.56 Å away) moves about 0.6 Å outwards. At a charge of 0, its nearest V (at first 1.56 Å away) moves about 0.45 Å outwards. At a charge of −2, one O atom nearby moves 1.2 Å, and then has 1 V at 1.65 Å, while 2 other O atoms move 0.6 to 1.0 Å.", "At a charge of −2, HSE06 leaves a force of 2.3 eV/Å, net of any in the perfect cell, on an atom, so that state might gain up to some tenths of an eV by relaxing."]}, "run_times": {"this_property": ["Our DFT code, r²SCAN single point (30 atoms, 30 k-points): 16 s on 4 vCPUs (Intel Xeon Platinum 8488C).", "Our DFT code, HSE06 single point with band energies (30 atoms, 30 k-points, bands at 2 k-points): 4.3 min on 16 vCPUs (AMD EPYC).", "Our DFT code, r²SCAN single point with band energies (30 atoms, 60 k-points, bands at 4 k-points): 10 s on 16 vCPUs (AMD EPYC).", "Our DFT code, r²SCAN DFPT Γ-point phonons, permittivity and Born charges with their ground state (30 atoms, 36 k-points, further k-points of its own for the field's response): 6 s on one H100 GPU.", "pydefect, finite-size charge corrections, 18 runs: 2 to 3 s each on 4 vCPUs, summing to 44 s.", "Its runs, timed or not, include those on the perfect crystal, and the semilocal search for the defect's structures."]}}